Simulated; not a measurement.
{"formula": "AgZnPO4", "space_group": "P2_1/c", "property": "point defect", "of": {"defect": "Li on Zn's site"}, "method": {"name": "r²SCAN supercell at one k-point, searched from several starting structures in PBEsol, corrected for its size, and set against HSE06's band edges", "program": "VASP 6.6.1, with our DFT code for the band edges and the permittivity, and pydefect 0.10.1 for the correction", "known_error": "Twenty-four acceptors' levels were 0.26 eV from measured ones on average, and mostly too deep, and localised holes were up to 0.8 eV too deep; formation energies were 0.5 eV off for Schottky and Frenkel pairs, nearly all in halides, and a like calculation of neutral oxygen vacancies was 0.8 eV off."}, "notes": ["Charges from +1 to −1 were calculated, in a supercell of 112 atoms whose images lie 12.5 Å apart. There, at one mean-value k-point, away from Γ, VASP relaxed eleven defect structures with PBEsol, and then, with r²SCAN, the best at each charge that the defect held. A relaxation stops, often at its first step in the second functional, once it is predicted to gain under 4 meV more in the first or 8 meV in the second, and that gain is counted. One that runs out of steps may have up to 50 meV left. The size correction (after Kumagai and Oba) uses a static permittivity of 5.9 to 7.4 by axis.", "The remaining notes are on the crystal's structure and ground state.", "r²SCAN puts Cu's and Ag's filled d levels too high, so such a compound's gap is typically 0.8 to 1.5 eV too narrow, and can close."], "caution": "Some of these results are doubtful; see the notes after them.", "structure": {"cell": {"a": 5.119, "b": 10.447, "c": 8.871, "beta": 124.08}, "sites": [["Ag", "4e", 0.1705, 0.1058, 0.4843], ["Zn", "4e", 0.3429, 0.6579, 0.5262], ["P", "4e", 0.3853, 0.1059, 0.2066], ["O", "4e", 0.0709, 0.1221, 0.1905], ["O", "4e", 0.3509, 0.671, 0.1155], ["O", "4e", 0.351, 0.1645, 0.0377], ["O", "4e", 0.4771, 0.5371, 0.7237]], "relaxed_in": "r²SCAN", "starting_structure": "a measured one from the Crystallography Open Database"}, "values": {"host_band_gap_eV": 3.59, "stable_charges": [0, -1], "further_charges_may_be_stable": true, "transition_levels": [{"charges": "0/-1", "above_valence_band_eV": 1.4, "below_conduction_band_eV": 2.2, "kind": "hole localised at the defect"}], "formation_energy_with_fermi_level_at_valence_band_top_eV": {"0": 0.86, "-1": 2.26}, "formation_energy_with_fermi_level_in_mid_gap_eV": 0.46, "growth_for_these_energies": {"favours_the_defect": "most", "chemical_potentials_from_elements_at_0_K_eV": {"Li": -3.78, "Zn": -2.8}, "in_equilibrium_with": ["O₂ gas at 1000 K and 1 bar", "solid Ag₃PO₄ (structure by analogy)", "solid Zn₂P₂O₇ from the Materials Project", "solid LiZnPO₄ from the Materials Project"]}, "unpaired_electrons": {"0": 1, "-1": 0}, "capture_of_a_carrier": {"charge_before": 0, "captures": "electron", "zero_phonon_line_eV": 2.2, "relaxation_energy_eV": 1.01, "mean_phonon_energy_meV": 70, "huang_rhys_factor": null, "classical_barrier_to_nonradiative_capture_eV": 0.35, "emission_peak_if_radiative_eV": 1.18, "emission_width_at_300_K_eV": 0.67}}, "ground_state": {"method": "r²SCAN", "program": "our DFT code", "energy_above_hull_meV_per_atom": 0, "magnetic_order": "none"}, "notes_on_the_results": {"notes": ["Aligned by the mean electrostatic potential, HSE06's valence-band top lies 0.90 eV below r²SCAN's, and its conduction-band bottom 0.47 eV above r²SCAN's, whose gap is 2.22 eV with the supercell's settings. Unless it is said below, a deep level stays put while those edges move, so its depth changes by that edge's shift.", "At the level (0/−1) the hole is localised on a single Ag (one with 4 O neighbours). Its energy is taken from the orbital that it empties, in the distorted cell with that orbital filled, since r²SCAN would spread it out, and moves with the valence-band top from r²SCAN to HSE06. It isn't known whether the defect can turn positive, since no starting structure put a second hole into the first one's distortion.", "At a charge of −1, it has 4 O at 1.94 to 1.97 Å, where Zn had 4 O at 1.94 Å. At a charge of 0 the defect has the localised hole. 71% of its orbital is on one Ag, with 11% on one O nearby. The Ag's 4 bonds to O, of 2.31 to 2.45 Å, change by between −0.26 and +0.07 Å. The Ag moves 0.18 Å relative to those neighbours.", "At a charge of 0 the defect can capture an electron from the conduction-band bottom, which frees 2.20 eV. The atoms then move, by 4.7 amu^½ Å in mass-weighted distance, and give 1.01 eV to phonons, so the emission peaks at 1.18 eV. Of that relaxation, 0.30 eV is the correction for the cell's size, mostly for the ions' polarisation beyond it. The motion and its forces are only those within the cell. By the forces that set off that motion, the phonons' mean energy is 70 meV, and so the Huang–Rhys factor is 14. That makes the band 0.63 eV wide at half its height in the cold, and 0.67 eV at 300 K. The two states' parabolas cross 0.35 eV up, which is the classical barrier to capture without light. Any error in HSE06's gap passes into these energies. Stiff modes rule the phonons' mean energy, and far softer ones the atoms' motion, so that Huang–Rhys factor can't be trusted. In our tests in GaN, this method's emission peaks were 0.15 to 0.9 eV too low.", "By this method a hole also traps itself in the perfect crystal, by 0.69 eV, so no more than the rest of its depth binds it to the defect.", "O₂ is taken as no richer than at 1000 K and 1 bar, and all else is at 0 K. With the Fermi level less than 1.33 eV below the conduction-band bottom its energy is below zero, so it would form until it had pushed the Fermi level back.", "Only the nearest neighbours are listed, so longer bonds may be left out. HSE06 often makes so wide a gap too narrow, by a few tenths of an eV or, in the widest, by over 2 eV, so levels may lie further from one edge or both than is given, and one just inside the true gap may be missed. The edges' error also passes into the formation energies of charged states, and of those with a shallow or localised carrier.", "The remaining notes are on the crystal's structure and ground state.", "An estimate puts this formula's other structure higher. It rests on a stored DFT result in our DFT code's r²SCAN+rVV10, shifted by a fit to the scale of our DFT code's r²SCAN. Only the shift depends on a structure that a learned potential relaxed."]}, "run_times": {"this_property": ["Our DFT code, r²SCAN single point (28 atoms, 36 k-points): 16 s on 4 vCPUs (Intel Xeon Platinum 8488C).", "Our DFT code, HSE06 single point with band energies (28 atoms, 45 k-points, bands at 3 k-points): 7.2 min on 16 vCPUs (Intel Xeon).", "Our DFT code, r²SCAN single point with band energies (28 atoms, 72 k-points, bands at 4 k-points): 6 s on 16 vCPUs (AMD EPYC).", "Our DFT code, r²SCAN DFPT Γ-point phonons, permittivity and Born charges with their ground state (28 atoms, 54 k-points, further k-points of its own for the field's response): 3.5 min on 16 vCPUs (AMD EPYC).", "pydefect, finite-size charge corrections, 18 runs: 2 to 4 s each on 4 vCPUs, summing to 42 s.", "Its runs, timed or not, include those on the perfect crystal, and any on an element, but not those behind its hull of competing phases."]}}